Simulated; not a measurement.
{"formula": "CoAs", "space_group": "Pnma", "property": "Bader charges", "method": {"name": "r²SCAN, with Bader's analysis of the density", "program": "our DFT code", "known_error": "In our tests on over 100 crystals, our DFT code's and VASP's mean charges of an element differed by 0.01 e in the median, and by about 0.3 e at most, in perchlorates, where our DFT code's match a calculation with all the electrons."}, "notes": ["A Bader charge is not an oxidation state: in a salt it's usually smaller, and in an alloy it also counts how the atoms share the space.", "Our own script averages the atoms' charges, and gives any maximum of the density on a bond between two like atoms of a non-metal or metalloid to those atoms.", "Electrons between the atoms, as in an electride, count as an atom's unless the density has a maximum there.", "The remaining notes are on the crystal's structure and ground state.", "r²SCAN puts the magnetic metals Cr, Fe and Co too low in energy beside many of their compounds, so one that has been made can seem unstable, most of all where that element is among its competing phases.", "r²SCAN can give a metal moments that are too large, or that the real one lacks, and can choose the wrong order."], "structure": {"cell": {"a": 5.218, "b": 3.455, "c": 5.861}, "sites": [["Co", "4c", -0.0014, 0.25, 0.2055], ["As", "4c", 0.2034, 0.25, 0.5856]], "relaxed_in": "r²SCAN", "starting_structure": "a measured one from the Crystallography Open Database"}, "values": {"mean_charges_e": {"Co": 0.19, "As": -0.19}, "mean_basin_volumes_Å3": {"Co": 10.5, "As": 15.9}}, "ground_state": {"method": "r²SCAN", "program": "our DFT code", "energy_above_hull_meV_per_atom": 17, "magnetic_order": "ferromagnetic"}, "run_times": {"this_property": ["Our DFT code, r²SCAN single point with Bader charges (8 atoms, 840 k-points, spin-polarised): 29 s on 16 vCPUs (AMD EPYC)."]}}